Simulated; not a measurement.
{"formula": "Li2Nb4O11", "space_group": "C2/m", "property": "electric field gradients and quadrupole couplings", "method": {"name": "r²SCAN+rVV10", "program": "dft", "known_error": "In our tests on 74 crystals, 83 quadrupole couplings of various elements lay typically 10% from the measured ones, and within 25% four times in five, though small ones can be far off."}, "notes": ["The gradients are for atoms at rest. Vzz is the tensor's principal value of largest size. A coupling is the size of eQVzz/h, for the isotope's tabulated quadrupole moment Q (Stone, IAEA, INDC(NDS)-0833, 2021). A site's number counts its element's sites in the structure's order.", "The remaining notes are on the crystal's structure and ground state.", "In a wide-gap oxide of Ti, V, Nb, Ta, Mo or W, the gap in r²SCAN+rVV10 is typically 0 to 15% below the measured edge of absorption, by our tests."], "values": {"sites": {"Li": {"Vzz_1e21_V_per_m2": 0.142, "asymmetry": 0.28, "isotope": "7Li", "quadrupole_coupling_size_MHz": 0.138, "highest_NQR_line_MHz": 0.07}, "Nb1": {"Vzz_1e21_V_per_m2": -6.99, "asymmetry": 0.61, "Vzz_axis": "towards a neighbouring O", "isotope": "93Nb", "quadrupole_coupling_size_MHz": 54.1, "highest_NQR_line_MHz": 8.73}, "Nb2": {"Vzz_1e21_V_per_m2": 5.76, "asymmetry": 0.21, "Vzz_axis": "at 26° to its shortest bond (to O)", "isotope": "93Nb", "quadrupole_coupling_size_MHz": 44.6, "highest_NQR_line_MHz": 7.4}, "O1": {"Vzz_1e21_V_per_m2": 1.83, "asymmetry": 0.75, "isotope": "17O", "quadrupole_coupling_size_MHz": 1.13, "highest_NQR_line_MHz": 0.312}, "O2": {"Vzz_1e21_V_per_m2": 2.81, "asymmetry": 0.36, "isotope": "17O", "quadrupole_coupling_size_MHz": 1.74, "highest_NQR_line_MHz": 0.508}, "O3": {"Vzz_1e21_V_per_m2": 2.54, "asymmetry": 0.54, "isotope": "17O", "quadrupole_coupling_size_MHz": 1.57, "highest_NQR_line_MHz": 0.448}, "O4": {"Vzz_1e21_V_per_m2": -2.13, "asymmetry": 0.64, "isotope": "17O", "quadrupole_coupling_size_MHz": 1.32, "highest_NQR_line_MHz": 0.371}, "O5": {"Vzz_1e21_V_per_m2": -3.72, "asymmetry": 0.5, "isotope": "17O", "quadrupole_coupling_size_MHz": 2.3, "highest_NQR_line_MHz": 0.661}, "O6": {"Vzz_1e21_V_per_m2": 2.97, "asymmetry": 0.74, "isotope": "17O", "quadrupole_coupling_size_MHz": 1.84, "highest_NQR_line_MHz": 0.508}}}, "structure": {"cell": {"a": 15.496, "b": 3.727, "c": 11.072, "beta": 133.59}, "sites": [["Li", "4i", 0.1476, 0, 0.8539], ["Nb", "4i", 0.1709, 0, 0.1832], ["Nb", "4i", 0.3867, 0, 0.6141], ["O", "2a", 0, 0, 0], ["O", "4i", 0.1585, 0, 0.3914], ["O", "4i", 0.2179, 0, 0.0765], ["O", "4i", 0.3433, 0, 0.4117], ["O", "4i", 0.3391, 0, 0.7653], ["O", "4i", 0.4564, 0, 0.2345]], "relaxed_in": "r²SCAN+rVV10", "starting_structure": "a calculated one from the Alexandria database"}, "ground_state": {"method": "r²SCAN+rVV10", "program": "dft", "energy_above_hull_meV_per_atom": 100, "magnetic_order": "none"}, "notes_on_the_results": {"notes": ["By Löwdin's projections, Nb1's d orbitals hold 3.06 electrons, and dxy + dx²−y² − (dxz + dyz)/2 − dz² is +0.05, with z along the axis of Vzz; Nb2's d orbitals hold 3.12 electrons, and dxy + dx²−y² − (dxz + dyz)/2 − dz² is −0.09, with z along the axis of Vzz. These counts move charge from anions to cations, so they compare only between sites with like neighbours, and to about 0.03 electron. A positive imbalance makes Vzz more positive, but uneven p orbitals, which aren't counted, often outweigh it.", "The remaining notes are on the crystal's structure and ground state.", "Another structure of this formula, one from the Materials Project in space group C2/c, lies 45 meV per atom below the crystal."]}, "run_times": {"this_property": ["r²SCAN+rVV10 single point with electric field gradients (17 atoms, 160 k-points): 9 s on 16 vCPUs (AMD EPYC).", "r²SCAN+rVV10 single point (17 atoms, 160 k-points): 10 s on 16 vCPUs (AMD EPYC).", "Together these used 5.1 vCPU-minutes."]}}